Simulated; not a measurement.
{"step": "AlFI3* → AlFI2* + I*", "face": "IrAl(110)", "about": "Part of a network of reactions for the thermal atomic layer deposition of IrAl on itself. The slab was cut from the crystal at rev-vdW-DF2's lattice (a = 3.006 Å), and is 6.5 Å thick, with its lowest 50% of atoms held and Al and Ir outermost. In rev-vdW-DF2 it had the lowest surface energy, by only 1 to 3%, of 8 endings of 5 low-index faces that aren't polar, each in its smallest cell, at chemical potentials midway between those of the film's equilibria with its two neighbouring solids. In rev-vdW-DF2's tests of this slab with Cl, CO and an adatom, a finer k-mesh than the energies' moved an energy of adsorption by up to 0.04 eV (2.2%), a wider cell (where the site was the same) by 0.02 eV (1.0%), and more held layers by 0.08 eV (4.1%), where the percentages are of those energies' mean size.", "method": "Plane-wave PAW DFT in our DFT code. rev-vdW-DF2 made the structures and vibrations, from starts that learned potentials proposed, and r²SCAN+rVV10, optB88-vdW and RPBE are single points on those structures. optB88-vdW is close kin to rev-vdW-DF2, so their agreement shows little, and RPBE has no dispersion, so it binds large fragments too weakly. A star marks what is adsorbed. Each fragment is alone in its cell on a clean face, where a film that grows is crowded and rough. Energies are electronic, with no zero-point energy unless they say so. The slab is Al32Ir32, with its lowest 32 atoms held, in a cell of 1.02 nm² by 25 Å, with a dipole correction. Its k-mesh is 2×2 shifted for structures and 3×3 for energies, which are extrapolated from a Gaussian smearing of 0.2 eV. Each energy had a search for lower electronic states. rev-vdW-DF2's also tested for a magnet, and the other methods have spin only where it found one. Wavenumbers are with the slab held still, so by the reduced mass the stretch of a bond to one of its atoms is too low, by up to about half where that atom is much the lighter. Reactants and products are each at their lowest found, and apart, from runs that aren't among those timed here. Atoms count as bonded within 1.22 times the sum of their covalent radii plus 0.1 Å, and hollows of different stacking aren't told apart.", "search": "The learned potential PET-MAD began 18 scans and 40 guesses with the bonds half made, and refined the lowest, which it also tried at 24 other places. Another learned potential climbed from 32 copies of the lowest tops. DFT tried 1 of the lowest paths, and a lower one may exist. Moves between sites and conformers are taken to be faster than the step. One calculator jumped between all these structures, which is the likely cause of any warning on its trajectory's energy.", "known_errors": ["Against 15 barriers of small molecules on Ru, Rh, Ir and NiAl, derived from measurements (three are those of functionals that match molecular beams, one of them RPBE), the mean absolute error was 0.41 eV (46% of the mean size) in rev-vdW-DF2, 0.50 (55%) in r²SCAN+rVV10, 0.35 (39%) in optB88-vdW and 0.16 (18%) in RPBE. On average rev-vdW-DF2 put the 7 from the gas 0.56 eV (77%) too low, the 5 splittings on the surface 0.29 eV (31%) too low and the 3 recombinations 0.28 eV (22%) too high. In rev-vdW-DF2, 29 differences between them of over 0.2 eV (0.87 on average) were 58% off, and 86% had the right sign. So rev-vdW-DF2 missed our pass mark (0.2 eV and 25%, with differences under 50% off and 85% right in sign). RPBE met it. Trends between faces are barely tested. No measured case had a halogen, a precursor or a large ligand, or was on Mo or a silicide.", "In all 26 whole reactions that were checked against tabulated enthalpies (of metal halides, carbonyls and RuO₄), all four methods put the way from the gaseous precursor to the film too far uphill, by a mean 1.6 to 1.9 eV a molecule (47% to 57% of the mean size). Their spread doesn't show this error, and how it's shared among the steps is unknown.", "A random 162 steps were searched again on PET-MAD alone, about three times as hard and from another seed. In rev-vdW-DF2 its top was over 0.1 eV lower (about 14% of a typical barrier) in 24, and that much higher in 11. Only 10 of the lower ones were converged saddles that lead to the products, and those were at most 0.5 eV lower.", "As a test of the program alone, VASP made r²SCAN+rVV10 single points on the same structures for 1099 steps of smaller fragments without spin. Its barriers differed from our DFT code's by a mean 0.004 eV (0.6% of their mean size), and by at most 0.03."], "outcome": "The top is a saddle that was converged on DFT's forces, with a negative curvature along its mode. DFT relaxations from its two sides gave the structures before and after it. Those could stop at 0.05 eV/Å, so either may be a shelf and no true minimum. The Al–I distance is already 3.31 Å in the minimum before this saddle, as such a bond is stretched in the reactant too.", "top_above_the_reactants_eV": {"rev-vdW-DF2": 0.03, "r²SCAN+rVV10": 0.06, "optB88-vdW": 0.02, "RPBE": 0.02, "range": "0.04 eV, of values near zero (0.04 eV without RPBE)"}, "reaction_energy_eV": {"rev-vdW-DF2": -0.49, "r²SCAN+rVV10": -0.45, "optB88-vdW": -0.47, "RPBE": -0.55, "range": "0.10 eV, 20% of their mean size (0.04 eV without RPBE)", "signs": "agree"}, "rates": {"about": "By transition-state theory, at kT/h over the highest in free energy of the top and the two sides, with no tunnelling, diffusion or count of equivalent paths. Where two fragments meet, a constant is per site, and is to be multiplied by both coverages. The adsorbate's atoms vibrate harmonically on a rigid slab, with imaginary modes and those under 50 cm⁻¹ raised to that, which understates the entropy of what is loosely bound.", "°C": [200, 300, 400], "forward": {"rev-vdW-DF2_zero_point_change_to_the_top_eV": 0.0, "rev-vdW-DF2_prefactor_over_the_top_at_300_°C_per_s": "1.6e+12", "log10_rate_constant_per_s": {"rev-vdW-DF2": [11.9, 12.0, 12.0], "r²SCAN+rVV10": [11.6, 11.7, 11.8], "optB88-vdW": [12.0, 12.1, 12.1], "RPBE": [12.0, 12.0, 12.1], "range": [0.4, 0.4, 0.3], "range_without_RPBE": [0.4, 0.4, 0.3]}}, "backward": {"rev-vdW-DF2_zero_point_change_to_the_top_eV": 0.0, "rev-vdW-DF2_prefactor_over_the_top_at_300_°C_per_s": "5.4e+11", "log10_rate_constant_per_s": {"rev-vdW-DF2": [6.1, 7.1, 7.8], "r²SCAN+rVV10": [6.3, 7.3, 7.9], "optB88-vdW": [6.5, 7.4, 8.1], "RPBE": [5.6, 6.7, 7.4], "range": [0.9, 0.7, 0.7], "range_without_RPBE": [0.4, 0.3, 0.3]}}}, "in_rev-vdW-DF2": {"apart": {"AlFI3*": "Al to 2 Al and 2 Ir; F to 1 Al; I to 1 Al and 2 Ir (×2)", "AlFI2*": "Al to 1 Al and 1 Ir; I to 1 Ir; I to 1 Al and 1 Ir", "I*": "I to 1 Al and 2 Ir"}, "along_the_path": {"before": {"eV_against_the_top_on_the_structures_mesh": -0.01, "parting_Al1–I4_Å": 3.31, "bonded": "Al to 2 Al and 2 Ir; F to 1 Al; I to 1 Al and 2 Ir (×2)"}, "top": {"eV_against_the_top_on_the_structures_mesh": 0.0, "parting_Al1–I4_Å": 3.39, "bonded": "Al to 2 Al and 2 Ir; F to 1 Al; I to 1 Al and 2 Ir (×2)"}, "after": {"eV_against_the_top_on_the_structures_mesh": -0.2, "parting_Al1–I4_Å": 4.31, "bonded": "Al to 2 Al and 2 Ir; F to 1 Al; I to 2 Al and 1 Ir; I to 1 Al and 2 Ir"}}, "at_the_top": {"bonds_to_the_slab_Å": {"Al1–Ir(s)": [2.5, 2.56], "Al1–Al(s)": [2.77, 2.97], "F2–Al(s)": [1.96], "I4–Ir(s)": [2.74, 3.12], "I4–Al(s)": [2.92], "I5–Ir(s)": [2.76, 2.88], "I5–Al(s)": [2.92]}, "own_bonds_Å": {"Al1–F2": 1.8, "Al1–I3": 2.5}, "bader_charge_e": -0.0, "bader_charges_e": {"Al1": 2.1, "F2": -0.95, "I3": -0.7, "I4": -0.25, "I5": -0.2}, "work_function_eV": {"clean": 5.22, "with_it": 5.06}, "d_band_centre_of_the_bonded_atoms_when_clean_eV": -1.69, "largest_move_of_a_slab_atom_Å": 0.24, "wavenumbers_cm-1": "11 24 36 43 44 67 95 112 118 160 182 193 261 416 545", "structure_Å": "Al1 0.00 0.00 1.91; F2 1.49 -0.98 2.13; I3 -0.99 0.73 4.08; I4 -1.55 -2.99 2.27; I5 2.21 2.47 2.20; Al(s) -1.79 1.35 -0.04; Al(s) 1.84 -1.21 0.22; Ir(s) -0.88 -1.12 -0.14; Ir(s) 0.85 1.38 -0.08; Al(s) 0.09 -3.64 -0.06; Ir(s) -2.61 -3.50 -0.21; Al(s) 3.56 1.25 -0.09; Ir(s) 2.53 3.75 -0.22"}}, "doubts": ["Some of these results are doubtful; see the notes after them."], "notes_on_the_results": {"doubts": ["On a rigid slab the saddle has no imaginary mode, so its lowest one is left out of the rates."]}, "run_times": ["a search for a fragment's poses with the learned potential PET-MAD (69 atoms): 449 s on 16 vCPUs (AMD EPYC).", "a search for a step's saddles with the learned potential PET-MAD (69 atoms): 699 s on 16 vCPUs (AMD EPYC).", "rev-vdW-DF2 search for a saddle and its ends in our DFT code, with the learned potential PET-MAD choosing the steps, 4 runs (69 atoms): 242 to 415 s each on 16 vCPUs (AMD EPYC, Intel Xeon).", "rev-vdW-DF2 relaxation of a slab in our DFT code (64 atoms): 18 s on 16 vCPUs (AMD EPYC).", "rev-vdW-DF2 single point on a slab in our DFT code, with a search for lower electronic states, 3 runs (64 to 69 atoms): 13 to 167 s each on 16 vCPUs (AMD EPYC).", "r²SCAN+rVV10 single point on a slab in our DFT code, with a search for lower electronic states, 2 runs (64 to 69 atoms): 79 to 120 s each on 16 vCPUs (AMD EPYC).", "optB88-vdW single point on a slab in our DFT code, with a search for lower electronic states, 2 runs (64 to 69 atoms): 30 to 36 s each on 16 vCPUs (AMD EPYC).", "RPBE single point on a slab in our DFT code, with a search for lower electronic states, 2 runs (64 to 69 atoms): 19 to 50 s each on 16 vCPUs (AMD EPYC, Intel Xeon).", "searches for saddles and their ends with a learned potential, and not DFT (69 atoms): 32 s on one shared H100.", "rev-vdW-DF2 force constants of an adsorbate by finite differences in our DFT code (69 atoms): 637 s on 16 vCPUs (AMD EPYC)."]}